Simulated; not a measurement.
{"formula": "Hf5Co4Pt", "space_group": "P4/mmm", "property": "plasma frequency and Fermi velocity", "method": {"name": "r²SCAN", "program": "The DFT code and BoltzTraP2 26.3.1", "known_error": "In our tests on 28 metals, its plasma frequencies missed the measured ones by 13% in the median and were mostly too high, most of all in the magnets Fe and FeSn, at 1.7 and 2.6 times the measured."}, "notes": ["BoltzTraP2 interpolated the bands from 1113 irreducible k-points. The sums over the Fermi surface are at 300 K, without spin–orbit coupling. The plasma frequency is Drude's, unscreened. All electrons are taken to have one mean free path λ, which isn't calculated. Correlations that make electrons heavier are left out.", "These are the figures of the magnetic order that is given, and can change much with that order.", "The remaining notes are on the crystal's structure and ground state.", "r²SCAN puts the magnetic metals Cr, Fe and Co too low in energy beside many of their compounds, so one that has been made can seem unstable, most of all where that element is among its competing phases.", "r²SCAN can give a metal moments that are too large, or that the real one lacks, and can choose the wrong order."], "structure": {"cell": {"a": 3.198, "c": 16.056}, "sites": [["Hf", "1a", 0, 0, 0], ["Hf", "2g", 0, 0, 0.1958], ["Hf", "2g", 0, 0, 0.3923], ["Co", "2h", 0.5, 0.5, 0.0979], ["Co", "2h", 0.5, 0.5, 0.2945], ["Pt", "1d", 0.5, 0.5, 0.5]], "relaxed_in": "r²SCAN", "starting_structure": "a guess, made by putting other elements into a known structure and scaling its cell"}, "values": {"plasma_frequency_eV": 3.56, "rms_fermi_velocity_1e5_m_per_s": 3.69, "resistivity_times_mean_free_path_1e-16_ohm_m2": 16.4, "lowest_plasma_frequency_eV": 1.18, "highest_plasma_frequency_eV": 4.28, "resistivity_times_mean_free_path_along_best_axis_1e-16_ohm_m2": 11.5, "resistivity_times_mean_free_path_along_worst_axis_1e-16_ohm_m2": 106}, "ground_state": {"method": "r²SCAN", "program": "dft", "energy_above_hull_meV_per_atom": 46, "magnetic_order": "antiferromagnetic"}, "notes_on_the_results": {"notes": ["The plasma frequency is 4.28 eV in the ab plane and 1.18 along c, with a root mean square of 3.56. On their own k-mesh, these sums have 0.58 states per eV and atom at the Fermi level.", "The resistivity times λ is 11.5 × 10⁻¹⁶ Ω m² in the ab plane and 106 along c, with a harmonic mean of 16.4."]}, "run_times": {"this_property": ["r²SCAN single point with band energies, 13 runs (20 atoms, 256 k-points, spin-polarised): from 68 s (bands at 100 k-points) to 10 min (bands at 320 k-points) on 16 vCPUs, summing to 41 min.", "BoltzTraP2, band interpolation and Boltzmann transport, 5 runs (20 atoms, 22 bands): from 6 s (36 irreducible k-points) to 17 s (480 irreducible k-points) on 4 vCPUs (AMD EPYC), summing to 50 s.", "Together these used 11 vCPU-hours."]}}